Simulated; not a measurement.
{"formula": "La2Rh2Ga", "space_group": "Cmce", "property": "surface energy and work function", "of": {"face": "(0 0 1)", "terminations": ["Ga, with La at 0.64 Å beneath it as cut", "La, with 2 Rh at 1.15 Å beneath it as cut"]}, "method": {"name": "r²SCAN on a slab", "program": "dft", "known_error": "In our r²SCAN tests, work functions were 0.2 eV too low on average and up to 0.7 (37 faces of 16 crystals), and five elements' mean surface energies within 21% of measurement; compounds' are untested."}, "notes": ["The surface stress is rough: in our test on one face of a metal, it went from 0.8 to 1.9 N/m with the mesh and the thickness.", "The cut breaks 16.3 La–La (3.54 to 4.03 Å), 13.0 La–Ga (3.38 to 3.56 Å), 13.0 La–Rh (2.92 Å) and 6.5 Rh–Ga (2.55 Å) bonds per nm², for the two new faces together.", "The slab's two sides differ, so its energy and stress are their means, and any pair of numbers is in the order of the terminations.", "The slab is bare and stoichiometric. A learned potential (PET-OMat) chose its cut and starting positions, from which r²SCAN relaxed it, with its middle held. A reconstruction may have been missed, and no other thickness was tried."], "caution": "Some of these results are doubtful; see the notes after them.", "values": {"mean_surface_energy_J_per_m2": 1.24, "work_function_eV": [3.22, 2.38], "mean_tensile_surface_stress_averaged_over_directions_N_per_m": 2.0, "outer_atoms_move_out_from_slab_middle_A": [{"Ga": -0.26}, {"La": -0.01}]}, "structure": {"cell": {"a": 5.969, "b": 10.304, "c": 7.172}, "sites": [["La", "8f", 0, 0.1603, 0.4107], ["Rh", "8e", 0.25, 0.4004, 0.25], ["Ga", "4a", 0, 0, 0]], "relaxed_in": "r²SCAN", "starting_structure": "a calculated one from the Open Quantum Materials Database", "slab": {"atoms": 20, "thickness_A": 14.3, "surface_cell": {"a": 5.95, "b": 5.95, "gamma": 119.8}}}, "ground_state": {"method": "r²SCAN", "program": "dft", "energy_above_hull_meV_per_atom": 21, "magnetic_order": "none"}, "notes_on_the_results": {"notes": ["Another cut of this face gives 1.11 J/m², as the mean of its two sides.", "Another cut of this face, which the learned potential puts about as low or lower, wasn't calculated to the end or failed a check.", "The remaining notes are on the crystal's structure and ground state.", "Another structure of this formula, one from Alexandria in space group C2/c, lies 19 meV per atom below the crystal."]}, "run_times": {"this_property": ["The learned potential PET-OMat, screening and relaxations of candidate slabs, 3 runs (at most 112 atoms): from 39 s (1 face) to 6.6 min (13 faces) on 16 vCPUs (AMD EPYC), summing to 8.9 min.", "r²SCAN relaxation in a fixed cell, 6 runs (cell with vacuum): from 2.8 min (30 atoms, 42 k-points, 5 steps) to 1.7 h (60 atoms, 24 k-points, 13 steps) on 16 vCPUs, summing to 3.3 h.", "r²SCAN single point, 11 runs: from 27 s (10 atoms, 10×10×10 k-mesh) to 7.5 min (40 atoms, 60 k-points, cell with vacuum) on 16 vCPUs, summing to 28 min.", "Together these used 63 vCPU-hours.", "These runs were for 6 cuts of its faces together."]}}